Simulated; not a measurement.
{"conductor": "ScAl (CsCl type)", "space_group": "Pm-3m (221)", "shape": "a free-standing (110) film", "atoms_in_the_bare_cut's_repeat": "Al5Sc5", "nominal_thickness_nm_at_r²SCAN's_lattice": 1.19, "series": ["The (110) films of ScAl (CsCl type)", "Conductors' bare films of about 1.15 nm in thickness"], "about": "The ballistic conductance counts the channels that are open along the current, with the atoms at rest. It's the most that this perfect periodic structure could pass, with ideal contacts, and isn't a resistivity: a real line conducts far less once it's longer than a mean free path, and roughness can scatter its surface's states most.", "method": "Plane-wave PAW DFT in VASP, in r²SCAN, PBEsol and RPBE, at 450 eV, with the datasets Al and Sc_sv, about 15 Å of vacuum and no dipole correction. The structure is r²SCAN's, and in PBEsol and RPBE it's scaled evenly to that method's own bulk volume, without being relaxed again. The self-consistent run, which gives the work function, has a Gaussian smearing of 0.06 eV, and k-points that span 60 Å or more. In its fixed potential we took the bands and their slopes at 437 k-points in r²SCAN, on a mesh that is 2 times as fine near the Fermi level. Our own script then continued each level linearly across its cell of that mesh, found the chemical potential at 300 K, and averaged the number of open channels over the electrons' energies. The bulk's values are calculated likewise, along the same direction. The nominal thickness is that of a layer that holds the conductor's atoms at the bulk's mean volume for an atom. The excess energy is at 0 K, over as much of the bulk crystal as its atoms make. 1 fΩ m² is 10⁻¹⁵ Ω m², and one quantum is 77.5 µS.", "structure_found_by": "It's a flat cut through the crystal. It keeps r²SCAN's bulk lattice along its plane, in the shortest repeat. PBEsol relaxed all its atoms, both as cut and from a shaken start with no symmetry. The shaken one ended no lower, to within 5 meV, so r²SCAN then relaxed the other. Longer repeats and other packings weren't searched, so it needn't be the lowest form, and a real film might reconstruct or break up. r²SCAN's relaxation has 0.1 eV of smearing, and k-points that span 40 Å or more. With those it also tried a start with parallel moments and one with mixed signs. No moment of 0.1 μB stayed that lowers the cell by 3 meV, so the final runs start with no spin.", "tests": "Our sums gave free electrons' exact conductance within 1% in one, two and three dimensions, but they can miscount at a node or a small gap, usually upwards, unless the mesh there is very fine. Several metals' bulk conductances are within about 1% of those that a second code, our DFT code, gave by another method, and CoSi's and CuAl2's within 3%. A finer mesh moved most tested bulks' by at most about 1%. In seven films, of Cu, Ru, Mo, NiAl, MoP, CoSi and NbAs, a cutoff of 600 eV, 5 Å more vacuum, denser k-points or a finer mesh for the bands moved r²SCAN's conductance by at most 1.1%, its excess energy by 0.4% and its work function by 0.03 eV (0.7%). ", "lab_check": "The conductance hasn't been checked against measurements. The work functions missed our check, on 24 clean faces of ten elements, in films of 1.5 nm or more, against Derry, Kern and Worth's recommended values (as arXiv:1902.07811 quotes them). On average r²SCAN's were 0.28 eV (5.9%) off, PBEsol's 0.20 eV (4.2%) and RPBE's 0.41 eV (8.7%), mostly too low, where our mark was 5%. Their changes between faces were 38 to 43% off, against a mark of 35%, though about 89% had the right sign.", "results": {"r²SCAN": {"ballistic_conductance_along": {"[001]": {"in_quanta_of_2e2_over_h_per_nm_of_width": 6.22, "per_area_of_the_cross_section_per_fOhm_m2": 0.404, "the_bulk's_per_fOhm_m2": 0.379, "over_the_bulk's": 1.06, "quanta_with_the_chemical_potential_shifted_by_eV": {"-0.2": 4.95, "-0.1": 5.41, "+0.1": 6.8, "+0.2": 7.08}, "conductivity_over_the_bulk's_if_all_states_had_one_lifetime": 0.909}, "[1-10]": {"in_quanta_of_2e2_over_h_per_nm_of_width": 5.58, "per_area_of_the_cross_section_per_fOhm_m2": 0.362, "the_bulk's_per_fOhm_m2": 0.387, "over_the_bulk's": 0.937, "quanta_with_the_chemical_potential_shifted_by_eV": {"-0.2": 4.42, "-0.1": 4.94, "+0.1": 6.28, "+0.2": 6.91}, "conductivity_over_the_bulk's_if_all_states_had_one_lifetime": 0.701}}, "density_of_states_at_the_chemical_potential_per_eV_and_atom_of_the_conductor": 0.519, "the_bulk's_density_of_states": 0.358, "work_function_eV": 3.78, "excess_energy_eV_per_atom": 0.278, "excess_energy_per_nominal_surface_J_m2": 1.39}, "PBEsol": {"lengths_scaled_by": 0.992, "ballistic_conductance_along": {"[001]": {"in_quanta_of_2e2_over_h_per_nm_of_width": 6.46, "per_area_of_the_cross_section_per_fOhm_m2": 0.423, "the_bulk's_per_fOhm_m2": 0.372, "over_the_bulk's": 1.14, "quanta_with_the_chemical_potential_shifted_by_eV": {"-0.2": 5.03, "-0.1": 5.52, "+0.1": 7.04, "+0.2": 7.3}, "conductivity_over_the_bulk's_if_all_states_had_one_lifetime": 1.0}, "[1-10]": {"in_quanta_of_2e2_over_h_per_nm_of_width": 5.57, "per_area_of_the_cross_section_per_fOhm_m2": 0.365, "the_bulk's_per_fOhm_m2": 0.381, "over_the_bulk's": 0.957, "quanta_with_the_chemical_potential_shifted_by_eV": {"-0.2": 4.43, "-0.1": 4.9, "+0.1": 6.17, "+0.2": 6.92}, "conductivity_over_the_bulk's_if_all_states_had_one_lifetime": 0.696}}, "density_of_states_at_the_chemical_potential_per_eV_and_atom_of_the_conductor": 0.585, "the_bulk's_density_of_states": 0.38, "work_function_eV": 3.81, "excess_energy_eV_per_atom": 0.291, "excess_energy_per_nominal_surface_J_m2": 1.47}, "RPBE": {"lengths_scaled_by": 1.011, "ballistic_conductance_along": {"[001]": {"in_quanta_of_2e2_over_h_per_nm_of_width": 6.37, "per_area_of_the_cross_section_per_fOhm_m2": 0.409, "the_bulk's_per_fOhm_m2": 0.379, "over_the_bulk's": 1.08, "quanta_with_the_chemical_potential_shifted_by_eV": {"-0.2": 5.05, "-0.1": 5.56, "+0.1": 6.89, "+0.2": 7.34}, "conductivity_over_the_bulk's_if_all_states_had_one_lifetime": 0.931}, "[1-10]": {"in_quanta_of_2e2_over_h_per_nm_of_width": 5.59, "per_area_of_the_cross_section_per_fOhm_m2": 0.359, "the_bulk's_per_fOhm_m2": 0.388, "over_the_bulk's": 0.925, "quanta_with_the_chemical_potential_shifted_by_eV": {"-0.2": 4.51, "-0.1": 4.96, "+0.1": 6.33, "+0.2": 7.08}, "conductivity_over_the_bulk's_if_all_states_had_one_lifetime": 0.676}}, "density_of_states_at_the_chemical_potential_per_eV_and_atom_of_the_conductor": 0.582, "the_bulk's_density_of_states": 0.407, "work_function_eV": 3.61, "excess_energy_eV_per_atom": 0.241, "excess_energy_per_nominal_surface_J_m2": 1.17}}, "agreement_on_the_conductance_per_area": {"[001]": {"range_across_methods_as_percent_of_their_mean": 5, "it_is": "above the bulk's in every method"}, "[1-10]": {"range_across_methods_as_percent_of_their_mean": 2, "it_is": "below the bulk's in every method"}}, "inside_the_film": {"about": "In r²SCAN. The shares of the conductance along [001] weigh each state by its projections on the atoms' spheres, which favour d orbitals.", "layers": 5, "spacings_of_the_top_layers_in_the_bulk_and_here_A": [[2.385, 2.414], [2.385, 2.408], [2.385, 2.408]], "percent_of_the_conductance_by_layer_from_the_top": [["AlSc", 22.6], ["AlSc", 17.5], ["AlSc", 19.8], ["AlSc", 17.5], ["AlSc", 22.6]]}, "structure_in_r²SCAN": {"repeat_A": [[3.3735, 0.0, 0.0], [0.0, 4.7708, 0.0]], "currents'_directions": {"[001]": [1.0, 0.0, 0.0], "[1-10]": [0.0, 1.0, 0.0]}, "atoms_A": [["Al", 3.373, 2.385, 7.528], ["Sc", 1.687, 0.0, 7.329], ["Al", 3.373, 0.0, 9.755], ["Sc", 1.687, 2.385, 9.929], ["Al", 3.373, 2.385, 12.25], ["Sc", 1.687, 0.0, 12.25], ["Al", 3.373, 0.0, 14.745], ["Sc", 1.687, 2.385, 14.571], ["Al", 3.373, 2.385, 16.972], ["Sc", 1.687, 0.0, 17.171]]}, "run_times": ["r²SCAN relaxation of a bulk crystal, in VASP, 2 runs (2 atoms): 13 to 19 s each on 16 vCPUs (AMD EPYC, Intel Xeon).", "r²SCAN bands of a bulk crystal, in VASP (2 atoms): 175 s on 16 vCPUs (Intel Xeon).", "PBEsol relaxation of a bulk crystal, in VASP, 2 runs (2 atoms): 6 to 12 s each on 16 vCPUs (AMD EPYC, Intel Xeon).", "PBEsol bands of a bulk crystal, in VASP (2 atoms): 83 s on 16 vCPUs (AMD EPYC).", "RPBE relaxation of a bulk crystal, in VASP, 2 runs (2 atoms): 6 to 14 s each on 16 vCPUs (AMD EPYC, Intel Xeon).", "RPBE bands of a bulk crystal, in VASP (2 atoms): 83 s on 16 vCPUs (Intel Xeon).", "PBEsol relaxation of a film, in VASP, 2 runs (10 atoms): 141 to 376 s each on 16 vCPUs (AMD EPYC, Intel Xeon).", "r²SCAN relaxation of a film, in VASP (10 atoms): 331 s on 16 vCPUs (AMD EPYC).", "r²SCAN single point of a film, in VASP, 2 runs (10 atoms): 757 to 858 s each on 16 vCPUs (AMD EPYC, Intel Xeon).", "r²SCAN bands of a film, in VASP (10 atoms): 3,353 s on 16 vCPUs (AMD EPYC).", "r²SCAN single point of a bulk crystal, in VASP (2 atoms): 79 s on 16 vCPUs (Intel Xeon).", "PBEsol bands of a film, in VASP (10 atoms): 1,647 s on 16 vCPUs (AMD EPYC).", "PBEsol single point of a bulk crystal, in VASP (2 atoms): 34 s on 16 vCPUs (AMD EPYC).", "RPBE bands of a film, in VASP (10 atoms): 1,262 s on 16 vCPUs (AMD EPYC).", "RPBE single point of a bulk crystal, in VASP (2 atoms): 24 s on 16 vCPUs (AMD EPYC)."]}